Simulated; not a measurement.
{"formula": "C17H13ClCuN2O6", "space_group": "P-1", "property": "relaxed structure and formation energy", "method": {"name": "r²SCAN+rVV10", "program": "dft", "known_error": "On molecular and organic crystals with hydrogen in our tests, none with a Hubbard U, it put 14 formation energies 0.1 eV per atom below their measured enthalpies, and made volumes 5% too small, on average. Its competing phases and elements may have used any of our builds. Put on one zero, their energies agreed within 0.13 meV per atom in nine of ten, but about one magnetic run in fifty ended in another state."}, "notes": ["The hull is built from a list of measured and predicted phases of these elements, in the same method. Most of those were relaxed by a learned potential and then loosely by DFT, which in a few left the potential's cell as it was.", "In our tests the cohesive energies of 22 transition metals missed by 0.4 eV per atom on average, and a compound carries its elements' errors in proportion.", "The formation energy leaves out zero-point energy, which matters with so much hydrogen.", "The cohesive energy is relative to free atoms, and not to free molecules.", "An organic compound can lie far above the hull and still keep, since its bonds change only over high barriers.", "The groups are judged by their atoms' distances, and leave out bonds to metals.", "A label such as N1 counts that element's sites, in the structure's order.", "The formation energy is relative to N₂ molecules, H₂ molecules, fcc Cu, graphite, O₂ molecules and Cl₂ molecules.", "Our list of phases has no other structure of this formula, so none was compared.", "r²SCAN binds monovalent Cu in oxides too weakly against divalent Cu and the metal, by about 0.1 eV for each Cu atom in our test against measurement. So it makes Cu₂O unstable against CuO and Cu, though the real one is stable.", "Without a U, the gap in r²SCAN+rVV10 of a compound with moments on an open d shell can be several times too narrow.", "r²SCAN+rVV10 can choose the wrong magnetic order, or give one to a crystal that really has none."], "caution": "Some of these results are doubtful; see the notes after them.", "structure": {"cell": {"a": 8.18, "b": 9.225, "c": 11.754, "alpha": 79.18, "beta": 68.53, "gamma": 81.22}, "sites": [["N", "2i", 0.124, 0.0615, 0.2595], ["N", "2i", 0.1402, 0.086, 0.7051], ["H", "2i", 0.0111, 0.2696, 0.0273], ["H", "2i", 0.105, 0.4507, 0.3731], ["H", "2i", 0.0905, 0.4547, 0.7214], ["H", "2i", 0.1769, 0.8689, 0.9603], ["H", "2i", 0.2722, 0.3952, 0.0082], ["H", "2i", 0.2896, 0.2554, 0.6004], ["H", "2i", 0.328, 0.082, 0.315], ["H", "2i", 0.3629, 0.4613, 0.7685], ["H", "2i", 0.4395, 0.2959, 0.1477], ["H", "2i", 0.418, 0.0272, 0.9149], ["H", "2i", 0.4495, 0.8823, 0.537], ["H", "2i", 0.4841, 0.22, 0.7274], ["H", "2i", 0.4571, 0.3273, 0.3286], ["Cu", "2i", 0.0209, 0.8957, 0.3885], ["C", "2i", 0.0338, 0.3532, 0.4241], ["C", "2i", 0.037, 0.1092, 0.1798], ["C", "2i", 0.0852, 0.2307, 0.0887], ["C", "2i", 0.1081, 0.9777, 0.8029], ["C", "2i", 0.1221, 0.6603, 0.5978], ["C", "2i", 0.1735, 0.5454, 0.6795], ["C", "2i", 0.2055, 0.9545, 0.8809], ["C", "2i", 0.2222, 0.7864, 0.5448], ["C", "2i", 0.2301, 0.3003, 0.0778], ["C", "2i", 0.2646, 0.127, 0.2479], ["C", "2i", 0.2708, 0.1708, 0.6802], ["C", "2i", 0.3235, 0.2458, 0.1568], ["C", "2i", 0.3224, 0.549, 0.7065], ["C", "2i", 0.3408, 0.043, 0.8552], ["C", "2i", 0.3735, 0.7872, 0.576], ["C", "2i", 0.3763, 0.1516, 0.7523], ["C", "2i", 0.4231, 0.6707, 0.6525], ["O", "2i", 0.0993, 0.2663, 0.4951], ["O", "2i", 0.1366, 0.6718, 0.1194], ["O", "2i", 0.179, 0.8995, 0.4737], ["O", "2i", 0.2173, 0.6875, 0.2909], ["O", "2i", 0.3525, 0.8294, 0.0969], ["O", "2i", 0.4176, 0.5688, 0.1256], ["Cl", "2i", 0.282, 0.6892, 0.1571]], "relaxed_in": "r²SCAN+rVV10", "before_relaxation": {"source": "a measured one from the Crystallography Open Database", "space_group": "P-1", "cell": {"a": 8.483, "b": 9.426, "c": 11.88, "alpha": 78.04, "beta": 69.62, "gamma": 82.75}, "sites": [["N", "2i", 0.1179, 0.0625, 0.2576], ["N", "2i", 0.1422, 0.0849, 0.702], ["H", "2i", 0.0225, 0.2597, 0.0314], ["H", "2i", 0.0909, 0.4335, 0.3776], ["H", "2i", 0.108, 0.4716, 0.7154], ["H", "2i", 0.1863, 0.8826, 0.9439], ["H", "2i", 0.2589, 0.3755, 0.0112], ["H", "2i", 0.2914, 0.2422, 0.6079], ["H", "2i", 0.314, 0.0977, 0.298], ["H", "2i", 0.3519, 0.4834, 0.7542], ["H", "2i", 0.4094, 0.2892, 0.1428], ["H", "2i", 0.4096, 0.0286, 0.8966], ["H", "2i", 0.4231, 0.8767, 0.5438], ["H", "2i", 0.4632, 0.2096, 0.7255], ["H", "2i", 0.492, 0.3137, 0.3329], ["Cu", "2i", 0.0167, 0.8985, 0.3907], ["C", "2i", 0.033, 0.3512, 0.4215], ["C", "2i", 0.0336, 0.108, 0.178], ["C", "2i", 0.0832, 0.2271, 0.0846], ["C", "2i", 0.1109, 0.9786, 0.8016], ["C", "2i", 0.1185, 0.6654, 0.5994], ["C", "2i", 0.1721, 0.5522, 0.679], ["C", "2i", 0.2093, 0.9558, 0.8756], ["C", "2i", 0.2129, 0.7922, 0.547], ["C", "2i", 0.224, 0.2957, 0.0726], ["C", "2i", 0.2553, 0.1302, 0.2435], ["C", "2i", 0.2708, 0.1687, 0.676], ["C", "2i", 0.3124, 0.2456, 0.1515], ["C", "2i", 0.3162, 0.5595, 0.7032], ["C", "2i", 0.3424, 0.0428, 0.8475], ["C", "2i", 0.359, 0.7956, 0.576], ["C", "2i", 0.374, 0.1503, 0.7463], ["C", "2i", 0.4092, 0.6816, 0.6509], ["O", "2i", 0.0966, 0.2672, 0.4926], ["O", "2i", 0.1486, 0.67, 0.12], ["O", "2i", 0.168, 0.9056, 0.4761], ["O", "2i", 0.2076, 0.6951, 0.2906], ["O", "2i", 0.3512, 0.8254, 0.1015], ["O", "2i", 0.4016, 0.5771, 0.1458], ["Cl", "2i", 0.2789, 0.6909, 0.1624]]}}, "values": {"formation_energy_eV_per_atom": -0.117, "energy_above_hull_meV_per_atom": 442, "cohesive_energy_eV_per_atom": 4.96, "band_gap_eV": 1.77, "gap_is_direct": false, "least_direct_gap_eV": 1.9, "density_g_per_cm3": 1.81, "volume_Å3_per_atom": 10.09, "magnetic_order": "ferromagnetic", "kind_of_order_is_decided_in_this_method": false, "net_moment_μB_per_formula_unit": 1.0, "covalent_groups_of_non_metals_per_formula_unit": {"C10H8N2": 1, "C7H5O2": 1, "ClO4": 1}, "dimensions_of_bonding": 0, "is_polar": false, "nearest_neighbours_Å": {"H–C": 1.08, "C–O": 1.25, "N–C": 1.33, "C–C": 1.37, "O–Cl": 1.44, "Cu–O": 1.91}, "neighbours": {"N1 and N2": "2 C at 1.33 to 1.35 Å (120° apart) and 1 Cu at 1.97 to 1.98 Å", "H1, H2, H3, H4, H5, H6, H7, H8, H9, H10, H11, H12 and H13": "1 C at 1.08 to 1.10 Å", "Cu": "4 O (2 at 1.91 to 1.94 and 2 at 2.47 to 2.67 Å) and 2 N at 1.97 and 1.98 Å [CuO₄N₂ octahedron, uneven bonds, angles 82 to 99°]", "C1": "1 H at 1.10 Å, 1 O at 1.25 Å and 1 C at 1.42 Å (O–C–C 127°)", "C2 and C4": "1 N at 1.35 Å and 2 C at 1.39 to 1.46 Å", "C3, C6, C7, C9, C12, C13, C14, C15, C16 and C17": "1 H at 1.08 to 1.09 Å and 2 C at 1.37 to 1.41 Å (C–C–C 119 to 122°)", "C5": "3 C (1 at 1.41, 1 at 1.42 and 1 at 1.43 Å)", "C8": "1 O at 1.30 Å and 2 C at 1.41 and 1.43 Å", "C10 and C11": "1 H at 1.08 Å, 1 N at 1.33 Å and 1 C at 1.39 Å (N–C–C 122°)", "O1": "1 C at 1.25 Å and 1 Cu at 1.94 Å (C–O–Cu 123°)", "O2, O5 and O6": "1 Cl at 1.44 to 1.45 Å", "O3": "1 C at 1.30 Å and 2 Cu at 1.91 and 2.67 Å", "O4": "1 Cl at 1.46 Å and 1 Cu at 2.47 Å (Cl–O–Cu 121°)", "Cl": "4 O (1 at 1.44, 2 at 1.45 and 1 at 1.46 Å)"}, "shortest_distances_of_other_pairs_Å": {"Cu–C": 2.81, "Cu–Cu": 3.42}, "lowest_mixture_of_other_formulas": [{"formula": "C", "share_of_atoms": 0.388}, {"formula": "NH4HCO3", "space_group": "Pccn", "share_of_atoms": 0.25, "formation_energy_eV_per_atom": -0.965, "structure_is_from": "the Materials Project"}, {"formula": "H2O", "space_group": "R-3", "share_of_atoms": 0.15, "formation_energy_eV_per_atom": -1.067, "structure_is_from": "the Materials Project"}, {"formula": "NH4Cl", "space_group": "P-43m", "share_of_atoms": 0.15, "formation_energy_eV_per_atom": -0.706, "structure_is_from": "the Materials Project"}, {"formula": "CO2", "space_group": "Pa-3", "share_of_atoms": 0.037, "formation_energy_eV_per_atom": -1.384, "structure_is_from": "the Materials Project"}, {"formula": "Cu", "share_of_atoms": 0.025}], "energy_above_that_mixture_meV_per_atom": 442}, "measured": ["Measured at an unlisted temperature: a = 8.483 Å, b = 9.426 Å, c = 11.880 Å, α = 78.04°, β = 69.62° and γ = 82.75° (Loganathan et al., Dalton transactions, 2014; COD 7029469). The relaxed volume is 7.2% smaller. In the measured cell, the relaxed fractional coordinates put every atom but H within 0.26 Å of its measured place, and every H within 0.33 Å. A measured place of H is often rough, above all where it was found with X-rays, which hardly see H and put it too near the atom that it is bonded to. One Cl atom's 4 nearest O in the measured crystal lie at a mean of 1.42 Å, and in the relaxed one the same atoms lie at a mean of 1.45 Å. Either the calculation or the measurement may be at fault, since published coordinates are often much less sure than the cell."], "notes_on_the_results": {"notes": ["DFT reaches this structure both by itself and after a learned potential has taken the relaxation's first steps. No distortion of lower symmetry was looked for, except any that an order of spins or orbitals brings, so the crystal may be unstable against one.", "The lowest orders that were compared lie within 1 meV per magnetic atom of each other, so in this method the crystal would order only below about 10 K, if at all, unless other pairs of spins couple more strongly.", "Its volume ends 7% smaller than in the measured structure from which it began. The calculation leaves out thermal and zero-point expansion.", "Through its 2 N and 4 O, Cu shares an edge with 1 Cu, and a corner with 1 Cl. Through its 4 O, Cl shares a corner with 1 Cu. That count leaves out C.", "The strongest bonds, judged by their lengths, form separate CuC₁₇O₆N₂H₁₃Cl groups, and the shortest contact between those is H–H at 2.26 Å. Between atoms other than H it is Cu–O at 2.67 Å.", "The magnetic order is undecided, since the lowest states are too close to rank with confidence.", "The band gap runs from the top of the valence bands at the zone-boundary point k = (0.5, 0, 0.5) in the majority spin to the bottom of the conduction bands at the zone-boundary point k = (0, 0.5, 0) in the other. The least direct gap within one spin lies at the zone-boundary point k = (0.5, 0, 0). Here k is in the reciprocal axes of the conventional cell."]}, "run_times": {"relaxation_and_ground_state": ["The learned potential PET-MAD, first guess at the structure, which DFT may not use (80 atoms): 47 s on 4 vCPUs (AMD EPYC).", "r²SCAN+rVV10 single point, 25 runs: from 15 s (80 atoms, 12 k-points, light settings) to 46 s (160 atoms, 6 k-points, spin-polarised, light settings) on 16 vCPUs (Intel Xeon), summing to 12 min.", "r²SCAN+rVV10 relaxation, 5 runs (80 atoms, spin-polarised): from 53 s (12 k-points, 13 steps) to 2.5 min (60 k-points, 2 steps) on 16 vCPUs, summing to 6.6 min.", "r²SCAN+rVV10 single point with band energies, 2 runs (80 atoms, 60 k-points, spin-polarised): 97 s (bands at 66 k-points) and 7.3 min (bands at 96 k-points) on 16 vCPUs (Intel Xeon).", "Together these used 7.5 vCPU-hours."]}}